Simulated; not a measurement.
{"formula": "Co6NiRh", "space_group": "Amm2", "property": "electric field gradients and quadrupole couplings", "method": {"name": "r²SCAN", "program": "our DFT code", "known_error": "In our tests on 74 crystals, none a known magnet or with a U, 83 quadrupole couplings lay typically 10% from the measured ones, but small ones can be far off, and in four salts with nearly degenerate d orbitals Fe's Mössbauer splittings were mostly 1.6 to 3 times too large."}, "notes": ["The gradients are for atoms at rest. Vzz is the tensor's principal value of largest size. A coupling is the size of eQVzz/h, for the isotope's tabulated quadrupole moment Q (Stone, IAEA, INDC(NDS)-0833, 2021). A site's number counts its element's sites in the structure's order.", "The gradient at Ni is less sure than the known error says. In our repeats of gradients over 0.3 × 10²¹ V/m² that passed our other checks, our DFT code's and VASP's sizes differed by over a quarter at 17 of 48 sites of Ni and 12 of 44 of Ir, against 4% of all others.", "The gradients are those of the magnetic state, whose order, uneven filling of the orbitals or slight distortion can give a site a gradient or an asymmetry that the structure's symmetry forbids. Where it makes a site's atoms differ, the largest is given. An NQR line leaves out the hyperfine field of that order, which would split it.", "The remaining notes are on the crystal's structure and ground state.", "r²SCAN puts the magnetic metals Cr, Fe and Co too low in energy beside many of their compounds, so one that has been made can seem unstable, most of all where that element is among its competing phases.", "r²SCAN can give a metal moments that are too large, or that the real one lacks, and can choose the wrong order."], "caution": "Some of these results are doubtful; see the notes after them.", "structure": {"cell": {"a": 3.524, "b": 7.153, "c": 7.168}, "sites": [["Co", "2a", 0, 0, 0], ["Co", "2b", 0.5, 0, 0.2441], ["Co", "4d", 0, 0.2426, 0.2426], ["Co", "4e", 0.5, 0.2497, 0.994], ["Ni", "2a", 0, 0, 0.4859], ["Rh", "2b", 0.5, 0, 0.7428]], "relaxed_in": "r²SCAN", "starting_structure": "a calculated one from the Alexandria database"}, "values": {"sites": {"Co1": {"Vzz_1e21_V_per_m2": -0.86, "asymmetry": 0.89, "Vzz_axis": "along a", "isotope": "59Co", "quadrupole_coupling_size_MHz": 8.78, "highest_NQR_line_MHz": 1.72}, "Co2": {"Vzz_1e21_V_per_m2": -0.37, "asymmetry": 0.74, "Vzz_axis": "along b", "isotope": "59Co", "quadrupole_coupling_size_MHz": 3.8, "highest_NQR_line_MHz": 0.767}, "Co3": {"Vzz_1e21_V_per_m2": 1.66, "asymmetry": 0.35, "Vzz_axis": "towards a neighbouring Ni", "isotope": "59Co", "quadrupole_coupling_size_MHz": 16.9, "highest_NQR_line_MHz": 3.57}, "Co4": {"Vzz_1e21_V_per_m2": -1.1, "asymmetry": 0.45, "Vzz_axis": "at 52° to its shortest bond (to Co)", "isotope": "59Co", "quadrupole_coupling_size_MHz": 11.1, "highest_NQR_line_MHz": 2.34}, "Ni": {"Vzz_1e21_V_per_m2": -1.0, "asymmetry": 0.53, "isotope": "61Ni", "quadrupole_coupling_size_MHz": 3.92, "highest_NQR_line_MHz": 2.05}, "Rh": {"Vzz_1e21_V_per_m2": 1.95, "asymmetry": 0.45}}}, "ground_state": {"method": "r²SCAN", "program": "our DFT code", "energy_above_hull_meV_per_atom": 32, "magnetic_order": "ferromagnetic"}, "notes_on_the_results": {"notes": ["By Löwdin's projections, Co1's d orbitals hold 7.74 electrons, and dxy + dx²−y² − (dxz + dyz)/2 − dz² is −0.01, with z along the axis of Vzz; Co3's d orbitals hold 7.70 electrons, and dxy + dx²−y² − (dxz + dyz)/2 − dz² is +0.04, with z along the axis of Vzz; Co4's d orbitals hold 7.70 electrons, and dxy + dx²−y² − (dxz + dyz)/2 − dz² is +0.02, with z along the axis of Vzz. These counts move charge from anions to cations, so they compare only between sites with like neighbours, and to about 0.03 electron. A positive imbalance makes Vzz more positive, but uneven p orbitals, which aren't counted, often outweigh it.", "At Ni and Rh, a coarser mesh of k-points may change the gradient by up to a quarter, or by 0.04 × 10²¹ V/m² where it is small.", "Where the asymmetry is near 1, Vzz's sign and axis say little.", "The remaining notes are on the crystal's structure and ground state.", "The ground state leaves out spin–orbit coupling, which is strong on Rh, and can change or remove the moments, and with them the order and any gap."]}, "run_times": {"this_property": ["Our DFT code, r²SCAN single point with electric field gradients, 2 runs (8 atoms, spin-polarised): 2.1 min (1,944 k-points) and 9.3 min (4,096 k-points) on 16 vCPUs.", "Our DFT code, r²SCAN single point (8 atoms, 1,008 k-points, spin-polarised): 97 s on 16 vCPUs (Intel Xeon).", "Together these used 3.5 vCPU-hours."]}}